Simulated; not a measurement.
{"formula": "SrFe12O19", "space_group": "P6_3/mmc", "property": "a calculation that gave no result", "of": "relaxed structure and ground state", "method": {"name": "AM05", "program": "VASP 6.6.1", "in_general": "The crystal is relaxed with density functional theory in VASP, a plane-wave PAW code, using AM05, a GGA functional, with spin. DFT starts from a learned potential's guess (PET-MAD or PET-OMat) where that lies near the starting structure, and from the starting structure too where the guess goes far. A few collinear magnetic orders are tried wherever a moment survives, and the relaxation keeps the starting symmetry unless such an order lowers it. All this is at 0 K, for perfectly ordered crystals, without zero-point energy, spin–orbit coupling, a Hubbard U or long-range dispersion forces. VASP gives the energies, forces and stresses, and our own optimiser moves the atoms and the cell, with the stress corrected for the finite cutoff."}, "notes": ["Its times may leave out other runs that it had begun."], "structure": {"relaxed_in": null, "starting_structure": "a measured one from the Crystallography Open Database", "before_relaxation": {"space_group": "P6_3/mmc", "cell": {"a": 5.886, "c": 23.054}, "sites": [["Sr", "2c", "1/3", "2/3", 0.25], ["Fe", "2a", 0, 0, 0], ["Fe", "2b", 0, 0, 0.25], ["Fe", "4f", "1/3", "2/3", 0.5258], ["Fe", "4f", "1/3", "2/3", 0.6902], ["Fe", "12k", 0.1674, 0.3348, 0.1091], ["O", "4e", 0, 0, 0.1527], ["O", "4f", "1/3", "2/3", 0.0602], ["O", "6h", 0.8185, 0.637, 0.25], ["O", "12k", 0.1596, 0.3192, 0.5553], ["O", "12k", 0.4871, 0.9742, 0.1533]]}}, "notes_on_the_results": {"notes": ["It was stopped before it finished."]}, "run_times": {"this_calculation": ["The learned potential PET-OMat, first guess at the structure, which DFT may not use (64 atoms): 16 s on 4 vCPUs (Intel Xeon).", "VASP, AM05 single point (64 atoms, 9 k-points, spin-polarised, light settings): 16 min on 32 vCPUs (Intel Xeon).", "The learned potential PET-OMat, finite-difference Hessian to precondition DFT's relaxation (64 atoms): 17 s on 4 vCPUs (AMD EPYC).", "VASP, AM05 relaxation, unfinished (64 atoms, 50 k-points, spin-polarised): 10 h on 32 vCPUs (AMD EPYC).", "Together these used 328 vCPU-hours."]}}